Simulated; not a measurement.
{"formula": "Ag2PdCl6", "space_group": "Pnnm", "property": "refractive index and optical absorption", "method": {"name": "r²SCAN by independent particles, moved to HSE06's gap, without excitons, local fields, phonons or spin–orbit coupling", "program": "dft", "known_error": "In our tests on 54 crystals with direct gaps over 1.2 eV, it missed the refractive index measured below the gap by 3% on average, while Abbe numbers were about a quarter too high, and absorption near the edge was often only half the measured."}, "notes": ["The onsets share the error of HSE06's gap. We have no test on such crystals, and in our tests on nine compounds of Pd, Pt or Ir without moments, none an oxide, fluoride or chloride, HSE06 missed the measured gap by 0.3 eV on average, either way.", "Coordinates of k are in the reciprocal axes of the conventional cell.", "The remaining notes are on the crystal's structure and ground state.", "r²SCAN puts Cu's and Ag's filled d levels too high, so such a compound's gap is typically 1 to 2 eV too narrow, and can close."], "caution": "Some of these results are doubtful; see the notes after them.", "structure": {"cell": {"a": 6.094, "b": 6.604, "c": 10.859}, "sites": [["Ag", "4e", 0, 0, 0.1851], ["Pd", "2c", 0, 0.5, 0], ["Cl", "4g", 0.2137, 0.2062, 0], ["Cl", "8h", 0.224, 0.6464, 0.1538]], "relaxed_in": "r²SCAN", "starting_structure": "a calculated one from the Open Quantum Materials Database"}, "values": {"refractive_index_at_long_wavelengths": 2.81, "electronic_permittivity": 7.91, "refractive_index_at_589_nm": 2.74, "refractive_index_at_589_nm_by_polarisation": {"along a": 2.15, "along b": 2.77, "along c": 3.33}, "birefringence_at_long_wavelengths": 0.655, "birefringence_at_589_nm": 1.187, "abbe_number": null, "onset_of_direct_absorption_at_1_per_μm_eV": 1.43, "onset_above_band_gap_eV": 0.04, "onset_of_direct_absorption_at_10_per_μm_eV": 1.51, "direct_absorption_at_589_nm_per_μm": 37, "efficiency_of_an_ideal_solar_cell_0.5_μm_thick_by_direct_absorption_percent": 31.7}, "ground_state": {"method": "r²SCAN", "program": "dft", "energy_above_hull_meV_per_atom": 0, "magnetic_order": "none"}, "notes_on_the_results": {"notes": ["Every transition is moved up by 0.75 eV, which makes the least direct gap 1.43 eV, as in HSE06. The band gap in HSE06 is 1.39 eV, and without phonons nothing is absorbed between the two.", "The transition across r²SCAN's least direct gap, at a point near k = (0.38, 0.07, 0.33), is weak: its Kane energy 2|p|²/m is 0.07 eV, as a mean over polarisations (0.14 along a, 0.00 along b and 0.06 along c). No transition at that point up to 3.0 eV higher has a mean Kane energy of 1 eV. But absorption is strong just above that gap, so the transition across the least direct gap doesn't describe the edge.", "The polarisations' onsets lie close together: their spread, from where one reaches 1 per μm to where all do, is 0.02 eV.", "Up to 8 eV, the mean ε₂, smoothed by 0.1 eV, has 5 peaks, of which the lowest in energy and the most prominent are 12 at 1.9 eV, 4.5 at 3.5 eV, 2.9 at 4.6 eV and 3.0 at 5.8 eV.", "Light of 589 nm lies above the direct gap, so the index there is the real part of a complex one, which we haven't tested and which can change fast with the wavelength. The mean index doesn't rise from 656 nm to 486, where it is 3.59 and 0.98, so it has no Abbe number.", "Sunlight (AM1.5G) offers 33.4 mA/cm² above the band gap of 1.39 eV, of which a film 500 nm thick on a mirror, with no reflection at its front, absorbs 31.6. With only the radiative loss of a perfect absorber with that gap, a film's efficiency would be 31.7%. That is as uncertain as the absorption near the edge.", "The shift exceeds the gap that it corrects, so the strength of the absorption near the edge is uncertain."]}, "run_times": {"this_property": ["HSE06 single point with band energies (18 atoms, 54 k-points, bands at 13 k-points): 34 s on 32 vCPUs (Intel Xeon).", "r²SCAN single point with independent-particle optics (18 atoms, 72 k-points, 189 bands, k·p interpolation between the k-points): 87 s on 4 vCPUs (Intel Xeon).", "r²SCAN single point with independent-particle optics (18 atoms, 72 k-points, 1 k-point for the optics, 37 empty bands): 36 s on 4 vCPUs (Intel Xeon).", "Together these used 26 vCPU-minutes."]}}